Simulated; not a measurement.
{"formula": "CrNb2Te6", "space_group": "P-1", "property": "relaxed structure and formation energy", "method": {"name": "r²SCAN+rVV10", "program": "dft", "known_error": "On layered crystals in our tests, it missed measured formation enthalpies by 0.08 eV per atom and volumes by 1.9% on average. Its competing phases and elements may have used any of our builds. Put on one zero, their energies agreed within 0.13 meV per atom in nine of ten, but about one magnetic run in fifty ended in another state."}, "notes": ["The values with spin–orbit coupling rest on a further run, with no atom moved and the spins started along c. All the others leave it out.", "The hull is built from a list of measured and predicted phases of these elements, in the same method. Most of those were relaxed by a learned potential and then loosely by DFT, which in a few left the potential's cell as it was.", "In our tests the cohesive energies of 22 transition metals missed by 0.4 eV per atom on average, and a compound carries its elements' errors in proportion.", "The states at the Fermi level are averaged over about 0.1 eV.", "A label such as Nb1 counts that element's sites, in the structure's order.", "The formation energy is relative to antiferromagnetic bcc Cr, bcc Nb and trigonal Te.", "Our list of phases has no other structure of this formula, so none was compared.", "r²SCAN+rVV10 can give a metal moments that are too large, or that the real one lacks, and can choose the wrong order."], "caution": "Some of these results are doubtful; see the notes after them.", "structure": {"cell": {"a": 7.366, "b": 8.228, "c": 8.947, "alpha": 110.06, "beta": 102.14, "gamma": 90.03}, "sites": [["Cr", "2i", 0.249, 0.006, 0.0075], ["Nb", "2i", 0.1017, 0.3491, 0.3477], ["Nb", "2i", 0.4079, 0.6519, 0.6538], ["Te", "2i", 0.0019, 0.7568, 0.9989], ["Te", "2i", 0.1666, 0.4087, 0.6784], ["Te", "2i", 0.1678, 0.918, 0.6765], ["Te", "2i", 0.3307, 0.5922, 0.3179], ["Te", "2i", 0.3338, 0.0837, 0.3365], ["Te", "2i", 0.4957, 0.7607, 0.0002]], "relaxed_in": "r²SCAN+rVV10", "before_relaxation": {"source": "a guess, made by putting other elements into a known structure and scaling its cell", "space_group": "C2/m", "cell": {"a": 18.381, "b": 3.7, "c": 8.478, "beta": 113.97}, "sites": [["Nb", "4i", 0.3569, 0, 0.7253], ["Cr", "2a", 0, 0, 0], ["Te", "4i", 0.1659, 0, 0.0546], ["Te", "4i", 0.179, 0, 0.5554], ["Te", "4i", 0.4917, 0, 0.2476]]}}, "values": {"formation_energy_eV_per_atom": -0.45, "energy_above_hull_meV_per_atom": 49, "cohesive_energy_eV_per_atom": 4.04, "band_gap_eV": 0.0, "states_at_fermi_level_per_eV_per_atom": 0.37, "unenhanced_sommerfeld_coefficient_mJ_per_K2_per_mol_of_atoms": 0.86, "density_g_per_cm3": 6.71, "volume_Å3_per_atom": 27.58, "magnetic_order": "antiferromagnetic", "kind_of_order_is_decided_in_this_method": true, "net_moment_μB_per_formula_unit": 0.0, "formation_energy_with_spin_orbit_eV_per_atom": -0.447, "band_gap_with_spin_orbit_eV": 0.0, "states_at_fermi_level_with_spin_orbit_per_eV_per_atom": 0.38, "dimensions_of_bonding": 2, "is_polar": false, "nearest_neighbours_Å": {"Cr–Te": 2.69, "Nb–Te": 2.73}, "neighbours": {"Cr": "6 Te at 2.69 to 2.73 Å [CrTe₆ octahedron, angles 84 to 97°]", "Nb1": "6 Te at 2.73 to 2.88 Å and 1 Nb at 3.39 Å [NbTe₆ octahedron, angles 81 to 105°]", "Nb2": "6 Te at 2.77 to 2.86 Å and 3 Nb (1 at 3.39, 1 at 3.54 and 1 at 3.61 Å) [NbTe₆ octahedron, angles 82 to 103°]", "Te1 and Te6": "2 Cr at 2.69 to 2.71 Å and 1 Nb at 2.84 to 2.85 Å", "Te2 and Te4": "3 Nb at 2.73 to 2.84 Å", "Te3 and Te5": "1 Cr at 2.72 to 2.73 Å and 2 Nb at 2.76 to 2.88 Å"}, "shortest_distances_of_other_pairs_Å": {"Cr–Cr": 3.64, "Cr–Nb": 3.73}, "lowest_mixture_of_other_formulas": [{"formula": "NbTe2", "space_group": "C2/m", "share_of_atoms": 0.583, "formation_energy_eV_per_atom": -0.547, "structure_is_from": "the Materials Project"}, {"formula": "Cr2Te3", "space_group": "P-31c", "share_of_atoms": 0.278, "formation_energy_eV_per_atom": -0.454, "structure_is_from": "the Materials Project"}, {"formula": "NbTe4", "space_group": "P4/ncc", "share_of_atoms": 0.139, "formation_energy_eV_per_atom": -0.385, "structure_is_from": "the Materials Project"}], "energy_above_that_mixture_meV_per_atom": 49}, "notes_on_the_results": {"notes": ["DFT reaches this structure both by itself and after a learned potential has taken the relaxation's first steps. No distortion of lower symmetry was looked for, except any that an order of spins or orbitals brings, so the crystal may be unstable against one.", "The crystal's relaxation began in space group C2/m with 9 atoms in the primitive cell, and didn't keep that symmetry.", "Through its 6 Te, Cr shares edges with 2 Cr and 4 Nb. Through its 6 Te, each Nb shares edges with 2 Cr and 4 Nb.", "The strongest bonds, judged by their lengths, form layers, and the shortest contact between those is Te–Te at 3.95 Å.", "Against the structure on which the magnetic orders were first compared, the lowest one's relaxation strains the crystal by up to 1.0% and shifts atoms by up to 0.12 Å."]}, "run_times": {"relaxation_and_ground_state": ["The learned potential PET-OMat, first guess at the structure, which DFT may not use (9 atoms): 7 s on 4 vCPUs (AMD EPYC).", "r²SCAN+rVV10 single point, 2 runs (9 atoms, spin-polarised): 94 s (36 k-points) and 6.3 min (40 k-points) on 4 vCPUs (Intel Xeon).", "r²SCAN+rVV10 relaxation, 8 runs (spin-polarised): from 13 s (9 atoms, 64 k-points, 2 steps) to 4.0 min (36 atoms, 48 k-points, 12 steps) on 16 vCPUs, summing to 12 min.", "r²SCAN+rVV10 single point (9 atoms, 160 k-points, light settings): 25 s on 4 vCPUs (Intel Xeon).", "r²SCAN+rVV10 single point, 15 runs (spin-polarised, light settings): from 8 s (9 atoms, 240 k-points) to 3.4 min (36 atoms, 60 k-points) on 16 vCPUs, summing to 11 min.", "r²SCAN+rVV10 single point with band energies (36 atoms, 120 k-points, bands at 144 k-points, spin-polarised): 9.7 min on 16 vCPUs (Intel Xeon).", "r²SCAN+rVV10 single point with density of states (36 atoms, 24 k-points, 192-point k-mesh for the density of states, spin-polarised): 1.8 min on 16 vCPUs (AMD EPYC).", "r²SCAN+rVV10+SOC single point with density of states (36 atoms, 24 k-points, 192-point k-mesh for the density of states): 6.9 min on 16 vCPUs (AMD EPYC).", "Together these used 12 vCPU-hours."]}}